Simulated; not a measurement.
{"material": "amorphous Si₈₈Ge₇B₅ oxide", "family": "silicate glasses and oxynitrides", "design": {"base": "Si", "second": "B", "second_percent": 5, "third": "Ge", "third_percent": 7, "fourth": null, "fourth_percent": 0, "nitrogen": 0}, "nominal_atomic_percent": {"B": 1.68, "Ge": 2.35, "O": 66.39, "Si": 29.58}, "method": "One cell of this glass, which learned potentials quenched from the melt and DFT then relaxed. One cell's values scatter about the glass's. Springs kept the hot anions from pairing. So fast a quench leaves more disorder than a real glass has, and the composition may really crystallise or unmix. VASP then calculated the cells in r²SCAN+rVV10 at one k-point, without spin. A cell counts as relaxed if no force is over 0.15 eV/Å. A learned potential proposes how the ions follow a strain or a field, and directions in which it slides are pinned. That can leave one cell's modulus a fifth too high. The moduli are Voigt's averages, an upper bound. Neighbours are counted within 1.32 times the cation's usual distance to its three nearest anions, and their means are over the cations. The mean bond length averages each kind of bond's median. The formation energy is from the elements' crystals and molecules, whose runs had their own cutoff and k-meshes, with no correction. The electrons' responses are plain r²SCAN's. The spectrum is of independent electrons on a finer mesh, with the empty bands raised by HSE06's shift. Tauc's line is fitted where α is 30,000 to 200,000 per cm, and no gap is given where it ends well below the cells' lowest transitions. The index is at 633 nm, from ε∞ in a finite field, with that spectrum's dispersion.", "check_against_measurements": {"summary": "Against measurements on dense films and bulk glasses of oxides and oxynitrides, this method's mean error, and its root-mean-square error in a change, were: density 1% low and 5% (45 cases); Young's modulus 18% low and 21% (29 cases); index 1% high and 3% (34 cases); dielectric constant κ 3% low and 37% (76 cases); Tauc gap 13% low and 23% (31 cases, and 1 with no value). Over amorphous materials of all sorts, they were 1% high and 2% for 50 bond lengths, and 1% high and 13% for 53 coordination numbers. No formation energy or thermal conductivity was compared.", "properties": {"density": {"bar": "met", "least_change_taken_as_resolved": "12%"}, "Young's modulus": {"bar": "missed, with an error in a change of 21% (23% among films), against a bar of 11% and 64% for predicting no change", "least_change_taken_as_resolved": "26%"}, "refractive index": {"bar": "missed, with an error in a change of 4.1% among films, against a bar of 3.5% and 19% for predicting no change", "least_change_taken_as_resolved": "7%"}, "dielectric constant κ": {"bar": "missed, with an error in a change of 37% (45% among films), against a bar of 15% and 90% for predicting no change", "least_change_taken_as_resolved": "57%"}, "Tauc gap": {"bar": "missed, with an error in a change of 23%, against a bar of 9% and 39% for predicting no change", "least_change_taken_as_resolved": "26%"}, "mean bond length": {"bar": "missed, with an error in a change of 2.7% among films, against a bar of 2% and 22% for predicting no change", "least_change_taken_as_resolved": "4%"}, "mean coordination number": {"bar": "missed, with an error in a change of 13% (15% among films), against a bar of 10% and 69% for predicting no change", "least_change_taken_as_resolved": "17%"}}}, "atoms_in_the_cell": {"B": 2, "Ge": 3, "O": 67, "Si": 29}, "density_g_per_cm3": 2.302, "youngs_modulus_gpa": 67.983, "mean_coordination": 3.941, "mean_bond_length_angstrom": 1.618, "formation_energy_ev_per_atom": -2.835, "static_dielectric_constant": 3.857, "refractive_index": 1.466, "bulk_modulus_gpa": 39.673, "shear_modulus_gpa": 27.99, "electronic_dielectric_constant": 2.127, "hse06_gap_between_levels_at_gamma_ev": 6.284, "failures": [], "structure_from_the_learned_potential": {"cubic_cell_side_angstrom": 11.545, "positions_angstrom": {"B": [[4.003, 0.202, 6.801], [4.872, 1.838, 0.447]], "Ge": [[7.215, 2.121, 2.436], [4.08, 10.538, 4.492], [10.044, 1.376, 6.044]], "O": [[6.735, 6.107, 1.735], [2.471, 8.535, 8.094], [2.647, 0.061, 4.587], [1.853, 6.068, 8.779], [3.06, 11.048, 7.507], [6.315, 4.272, 0.014], [10.437, 1.774, 7.697], [10.885, 0.493, 0.626], [9.443, 2.637, 0.384], [8.537, 7.862, 2.004], [8.788, 9.293, 11.42], [8.579, 1.034, 2.15], [11.537, 7.4, 7.642], [0.753, 8.192, 10.0], [3.21, 6.87, 2.833], [10.786, 7.643, 0.521], [7.404, 7.026, 4.097], [4.03, 10.005, 0.941], [10.004, 9.364, 6.976], [11.169, 4.629, 0.16], [4.956, 5.032, 7.23], [10.269, 9.717, 2.051], [1.786, 4.851, 1.708], [6.741, 4.394, 5.4], [9.825, 3.571, 9.624], [2.078, 7.332, 5.123], [0.984, 9.546, 0.741], [5.021, 9.477, 8.249], [5.542, 2.978, 8.774], [0.91, 8.568, 3.075], [9.048, 6.985, 6.408], [8.963, 0.009, 5.966], [0.039, 0.899, 5.266], [4.178, 2.98, 0.13], [4.562, 6.134, 4.911], [5.852, 1.778, 1.406], [7.851, 9.147, 5.483], [1.976, 0.272, 0.034], [7.649, 10.112, 7.834], [6.796, 2.055, 4.115], [0.204, 1.699, 10.013], [4.263, 1.516, 7.046], [4.868, 11.097, 5.93], [0.488, 3.789, 8.387], [4.112, 5.593, 0.804], [0.66, 11.178, 3.008], [7.737, 3.772, 2.213], [1.005, 2.498, 0.881], [1.905, 4.247, 10.642], [8.421, 0.3, 11.182], [4.528, 0.69, 11.326], [9.052, 2.71, 5.402], [8.687, 5.126, 0.094], [5.078, 10.907, 3.13], [4.556, 5.081, 9.885], [6.726, 10.519, 1.145], [11.045, 7.706, 5.107], [6.892, 2.097, 6.723], [3.016, 3.743, 8.316], [6.517, 6.894, 6.445], [1.94, 7.113, 0.5], [6.627, 10.036, 10.198], [3.244, 10.219, 10.013], [6.013, 0.411, 8.581], [4.044, 8.794, 4.511], [5.871, 8.459, 2.345], [0.925, 9.858, 5.32]], "Si": [[4.537, 4.222, 8.529], [9.597, 8.598, 1.083], [7.4, 4.831, 1.038], [9.362, 1.076, 0.714], [4.737, 4.485, 11.379], [5.714, 5.581, 5.939], [3.43, 9.783, 8.472], [3.41, 11.063, 11.375], [1.788, 4.481, 9.04], [2.765, 6.135, 1.488], [7.732, 7.526, 5.598], [10.998, 2.669, 8.916], [3.524, 7.258, 4.362], [0.745, 8.085, 0.051], [5.397, 9.946, 1.854], [1.276, 7.555, 8.615], [1.029, 11.32, 4.594], [7.643, 10.434, 11.366], [7.39, 2.871, 5.393], [0.327, 9.823, 2.201], [5.712, 1.751, 7.755], [0.895, 8.351, 4.674], [10.415, 7.841, 6.587], [0.663, 1.206, 11.513], [8.621, 10.099, 6.56], [6.31, 10.374, 8.666], [9.772, 4.022, 11.187], [1.095, 4.055, 0.487], [7.107, 7.421, 2.562]]}}, "structure_relaxed_by_dft": {"cubic_cell_side_angstrom": 11.531, "positions_angstrom": {"B": [[4.01, 0.217, 6.791], [4.857, 1.831, 0.45]], "Ge": [[7.191, 2.108, 2.441], [4.089, 10.536, 4.492], [10.031, 1.384, 6.024]], "O": [[6.713, 6.095, 1.728], [2.463, 8.53, 8.07], [2.659, 0.074, 4.592], [1.858, 6.057, 8.747], [3.068, 11.05, 7.503], [6.304, 4.244, 0.02], [10.408, 1.77, 7.684], [10.864, 0.486, 0.636], [9.423, 2.636, 0.385], [8.522, 7.841, 2.012], [8.79, 9.287, 11.422], [8.557, 1.022, 2.154], [11.522, 7.397, 7.622], [0.75, 8.169, 9.983], [3.21, 6.866, 2.835], [10.777, 7.629, 0.536], [7.374, 7.0, 4.097], [4.013, 9.989, 0.951], [9.994, 9.366, 6.935], [11.149, 4.625, 0.151], [4.944, 5.011, 7.217], [10.261, 9.696, 2.076], [1.772, 4.853, 1.715], [6.74, 4.396, 5.399], [9.795, 3.567, 9.607], [2.081, 7.321, 5.128], [0.977, 9.542, 0.73], [5.017, 9.458, 8.228], [5.55, 2.975, 8.781], [0.935, 8.563, 3.066], [9.033, 6.982, 6.396], [8.942, 0.022, 5.932], [0.043, 0.898, 5.263], [4.16, 2.973, 0.117], [4.564, 6.131, 4.906], [5.813, 1.772, 1.432], [7.835, 9.137, 5.452], [1.968, 0.268, 0.028], [7.644, 10.1, 7.806], [6.771, 2.051, 4.123], [0.188, 1.693, 10.001], [4.279, 1.533, 7.031], [4.877, 11.084, 5.93], [0.482, 3.783, 8.385], [4.103, 5.577, 0.809], [0.678, 11.169, 3.005], [7.722, 3.759, 2.216], [0.999, 2.496, 0.872], [1.908, 4.259, 10.635], [8.401, 0.306, 11.162], [4.522, 0.681, 11.308], [9.046, 2.718, 5.375], [8.668, 5.126, 0.095], [5.083, 10.901, 3.125], [4.558, 5.085, 9.874], [6.715, 10.504, 1.138], [11.03, 7.703, 5.081], [6.909, 2.102, 6.731], [3.019, 3.72, 8.325], [6.502, 6.892, 6.454], [1.946, 7.111, 0.499], [6.634, 10.004, 10.175], [3.247, 10.194, 10.0], [6.01, 0.404, 8.576], [4.044, 8.789, 4.504], [5.856, 8.443, 2.346], [0.942, 9.846, 5.315]], "Si": [[4.539, 4.21, 8.525], [9.586, 8.581, 1.102], [7.385, 4.819, 1.041], [9.342, 1.075, 0.717], [4.728, 4.475, 11.364], [5.709, 5.573, 5.938], [3.428, 9.771, 8.455], [3.402, 11.043, 11.36], [1.787, 4.473, 9.029], [2.761, 6.131, 1.493], [7.712, 7.517, 5.591], [10.97, 2.664, 8.904], [3.526, 7.252, 4.363], [0.744, 8.075, 0.049], [5.39, 9.932, 1.853], [1.276, 7.544, 8.592], [1.042, 11.314, 4.595], [7.635, 10.418, 11.348], [7.385, 2.872, 5.391], [0.336, 9.816, 2.2], [5.724, 1.751, 7.756], [0.905, 8.342, 4.664], [10.402, 7.838, 6.564], [0.653, 1.197, 11.498], [8.606, 10.097, 6.525], [6.309, 10.351, 8.646], [9.749, 4.019, 11.17], [1.089, 4.054, 0.488], [7.087, 7.403, 2.562]]}}, "run_times": ["melt and quench on the learned potential PET-MAD-S 1.6 (with VASP's single points, to correct its pressure), 6 runs (99 to 101 atoms): 3,677 to 11,070 s each on 4 vCPUs (AMD EPYC, Intel Xeon).", "r²SCAN+rVV10 relaxation in VASP, 6 runs (99 to 101 atoms): 489 to 1,337 s each on 16 vCPUs (AMD EPYC, Intel Xeon).", "r²SCAN response to a field in VASP, 4 runs (101 atoms): 788 to 1,853 s each on 16 vCPUs (AMD EPYC, Intel Xeon).", "r²SCAN response to a field in VASP (again, by damped steps, as the Born charges had missed their sum rule), 2 runs (101 atoms): 1,474 to 2,873 s each on 16 vCPUs (AMD EPYC, Intel Xeon).", "r²SCAN+rVV10 force constants in VASP, 4 runs (101 atoms): 896 to 1,240 s each on 16 vCPUs (AMD EPYC, Intel Xeon).", "r²SCAN+rVV10 elastic constants in VASP, 6 runs (99 to 101 atoms): 1,725 to 2,949 s each on 16 vCPUs (AMD EPYC, Intel Xeon).", "HSE06 levels in VASP, 4 runs (101 atoms): 123 to 200 s each on 16 vCPUs (AMD EPYC).", "r²SCAN optical spectrum in VASP, 4 runs (101 atoms): 361 to 1,042 s each on 16 vCPUs (AMD EPYC, Intel Xeon)."]}